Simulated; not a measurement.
{"formula": "Sc2TiB6", "space_group": "P6/mmm", "property": "optical response and colour of a metal", "method": {"name": "r²SCAN", "program": "dft", "known_error": "In our tests on 21 metals, its reflectance near 633 nm missed the measured one by 4 percentage points in the median, but by 19 to 28 in copper, TiN and AuAl₂, and in an earlier test by 38 in VN."}, "notes": ["The spectrum is that of independent particles, without local fields or spin–orbit coupling. The free electrons' damping isn't calculated, but taken as 0.1 eV. The transitions between bands are smeared by 0.1 eV, and their lifetimes, which would smooth peaks and dips, are left out.", "A reflectance is a flat surface's at normal incidence, and the colour is that of its mirror reflection in daylight. They and ε are means over polarisations. The film is free-standing and has that mean ε, and the sunlight is AM1.5G. The sphere is far smaller than the wavelength, and a value for a range is a mean over photon energy.", "The lowest plasmon is taken as the first energy at which ε₁ rises through zero with an ε₂ under 2, or under 5 if that zero is sharp. The strongest peak of energy loss can lie far higher."], "values": {"unscreened_plasma_energy_of_free_electrons_eV": 4.84, "least_unscreened_plasma_energy_over_polarisations_eV": 4.35, "polarisation_of_plasmon_and_onset": "across c", "lowest_plasmon_eV": 1.37, "interband_onset_eV": null, "width_of_clear_window_above_plasmon_eV": 0.0, "reflectance_percent": {"450 nm": 45, "550 nm": 47, "633 nm": 41, "650 nm": 39}, "permittivity_at_633_nm": {"ε1": 12, "ε2": 12}, "interband_ε2": {"0.5 eV": 34, "0.75 eV": 11, "1 eV": 4.7, "1.25 eV": 2.2, "1.5 eV": 2.6, "2 eV": 13, "3 eV": 12, "5 eV": 7.7}, "colour_CIELAB": {"L*": 73, "a*": -6, "b*": 1, "C*": 6}, "sunlight_absorbed_by_an_opaque_piece_percent": 48, "daylight_through_a_10_nm_film_percent": 26, "width_of_hyperbolic_range_eV": 0.0, "absorption_of_a_small_sphere_in_water_um2_per_um3": {"400 to 700 nm": 13, "700 to 1350 nm": 12}, "mean_interband_ε2_from_800_to_2500_nm": 8.2}, "structure": {"cell": {"a": 5.375, "c": 3.419}, "sites": [["Sc", "2c", "1/3", "2/3", 0], ["Ti", "1a", 0, 0, 0], ["B", "6k", 0.3283, 0, 0.5]], "relaxed_in": "r²SCAN", "starting_structure": "a calculated one from the Alexandria database"}, "ground_state": {"method": "r²SCAN", "program": "dft", "energy_above_hull_meV_per_atom": 16, "magnetic_order": "none"}, "notes_on_the_results": {"notes": ["The free electrons' plasma energy is 4.84 eV (5.1 across c and 4.4 along c). The plasmon is given for light polarised across c, where the crystal conducts best. With the transitions between bands, the lowest plasmon lies at 1.37 eV, where that polarisation's ε₁ rises through zero and ε₂, with the free electrons' part, is 3.4. With such a loss a zero counts only if its width is under a fifth of its energy, and this one's width is 0.16 eV, which depends on the assumed damping. By axis, the lowest plasmons are: 1.37 eV across c and 1.46 eV along c.", "Up to 8 eV, the mean ε₂ of the transitions between bands has a local peak of 18 at 2.3 eV. For light polarised across c, the ε₂ of the transitions between bands is already over 1 at 0.3 eV, the lowest energy that is looked at, so no onset is given. It is over 1 at the plasmon, so no clear window, in which it would stay under 1, opens there.", "At 633 nm, depending on the polarisation, it reflects 43% across c and 36% along c, a contrast of 7 points.", "Between 0.5 and 5 eV, a small sphere of it in water absorbs with its most prominent peak at 1.35 eV, where its cross-section for each volume is 44 μm² per μm³ and ε is −3.9 + 1.8i for the polarisation that absorbs most. The sphere's plasmon needs ε₁ near −3.5 and a small ε₂.", "From 5.24 eV to 6.23 eV, ε₁ is negative for one polarisation and positive for another, and that is the widest of several such stretches. But to count as hyperbolic it has to be larger in size than ε₂ in both, and no such range is 0.05 eV wide. Within that stretch it comes nearest at 5.88 eV, where ε is 1.5 + 7.9i across c and −1.3 + 7.8i along c."]}, "run_times": {"this_property": ["r²SCAN single point with independent-particle optics (9 atoms, 832 k-points, 72 bands, k·p interpolation between the k-points): 31 s on 4 vCPUs (AMD EPYC)."]}}